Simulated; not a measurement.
{"formula": "BaTiS3", "space_group": "P6_3/mmc", "property": "surface energy and work function", "of": {"face": "(1 0 -1 1)", "terminations": ["half a plane of S, with Ti at 0.35 Å beneath it as cut", "half a plane of S, with BaS at 1.38 Å beneath it as cut"]}, "method": {"name": "r²SCAN on a slab", "program": "dft", "known_error": "In our r²SCAN tests, work functions were 0.2 eV too low on average and up to 0.7 (37 faces of 16 crystals), and five elements' mean surface energies within 21% of measurement; compounds' are untested."}, "notes": ["The surface stress is rough: in our test on one face of a metal, it went from 0.8 to 1.9 N/m with the mesh and the thickness.", "The cut leaves half of one plane on each side, and a face that ends in a whole plane can have very different values.", "The cut breaks 17.8 Ba–S (3.39 to 3.53 Å), 5.3 Ti–S (2.43 Å) and 1.8 Ti–Ti (2.92 Å) bonds per nm², for the two new faces together.", "The slab's two sides differ, so its energy and stress are their means, and any pair of numbers is in the order of the terminations.", "The slab is bare and stoichiometric. A learned potential (PET-OMat) chose its cut and starting positions, from which r²SCAN relaxed it, with its middle held. A reconstruction may have been missed, and no other thickness was tried.", "The remaining notes are on the crystal's structure and ground state.", "A real form can lie above another if it is made at high pressure or temperature. DFT can also misrank two forms, as r²SCAN puts rutile above anatase, and hcp Co above bcc."], "caution": "Some of these results are doubtful; see the notes after them.", "structure": {"cell": {"a": 6.779, "c": 5.843}, "sites": [["Ba", "2c", "1/3", "2/3", 0.25], ["Ti", "2a", 0, 0, 0], ["S", "6h", 0.8351, 0.6702, 0.25]], "relaxed_in": "r²SCAN", "starting_structure": "a calculated one from the Materials Project", "slab": {"atoms": 30, "thickness_A": 12.4, "surface_cell": {"a": 6.78, "b": 8.95, "gamma": 67.7}}}, "values": {"mean_surface_energy_J_per_m2": 0.42, "work_function_eV": null, "mean_tensile_surface_stress_averaged_over_directions_N_per_m": 0.6, "outer_atoms_move_out_from_slab_middle_A": [{"S": 0.39}, {"S": -0.28}]}, "ground_state": {"method": "r²SCAN", "program": "dft", "energy_above_hull_meV_per_atom": 13, "magnetic_order": "none"}, "notes_on_the_results": {"notes": ["The crystal has next to no gap, but the slab has one of 0.39 eV, and its Fermi level is taken at the middle of that. So its levels are unreliable, and aren't given as values.", "Relaxing moves S atoms by up to 1.7 Å, so the values are of a face that has rearranged, and may no longer end as it was cut.", "Relaxed in a learned potential, the crystal itself gains a little by distorting, which may have lowered this surface energy by up to 0.03 J/m².", "Another cut of this face gives 0.48 J/m², as the mean of its two sides.", "The remaining notes are on the crystal's structure and ground state.", "The crystal lies 13 meV per atom above another structure of this formula, one from Alexandria in space group Cc.", "The ground state's bands, in r²SCAN, touch or overlap only slightly, and that functional can close a real gap."]}, "run_times": {"this_property": ["The learned potential PET-OMat, first guess at the structure, which DFT may not use (10 atoms): 11 s on 4 vCPUs (AMD EPYC).", "The learned potential PET-OMat, screening and relaxations of candidate slabs, 4 runs (at most 112 atoms): from 43 s (1 face) to 5.0 min (12 faces) on 16 vCPUs (AMD EPYC), summing to 9.7 min.", "r²SCAN relaxation in a fixed cell, 5 runs (cell with vacuum): from 88 s (30 atoms, 36 k-points, 7 steps) to 5.7 min (60 atoms, 12 k-points, 8 steps) on 16 vCPUs (Intel Xeon), summing to 15 min.", "r²SCAN single point, 7 runs: from 29 s (10 atoms, 1,127 k-points) to 2.9 min (40 atoms, 49 k-points, cell with vacuum) on 16 vCPUs (Intel Xeon), summing to 13 min.", "r²SCAN single point, 2 runs (10 atoms): 37 s (1,024 k-points) and 74 s (896 k-points) on 4 vCPUs (AMD EPYC).", "r²SCAN single point with band energies, 5 runs (cell with vacuum): from 76 s (30 atoms, 64 k-points, bands at 13 k-points) to 2.8 min (40 atoms, 49 k-points, bands at 20 k-points) on 16 vCPUs (Intel Xeon), summing to 11 min.", "Together these used 13 vCPU-hours.", "These runs were for 5 cuts of its faces together."]}}